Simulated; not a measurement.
{"formula": "C14H28CoN2O12", "space_group": "P-1", "property": "surface energy and band edges", "of": {"face": "(1 0 0)", "terminations": ["H, with H at 0.15 Å and CH at 0.30 Å beneath it as cut", "O, with 2 H at 0.59 Å beneath it as cut"]}, "method": {"name": "r²SCAN+U+rVV10 (U = 2.3 eV on Co) on a slab", "program": "dft"}, "notes": ["The cut breaks 2.7 Co–O (2.05 to 2.15 Å) bonds per nm², for the two new faces together.", "The slab's two sides differ, so its energy and stress are their means, and any pair of numbers is in the order of the terminations.", "With a U, the d or f electrons at a face may have several states, and no other was sought.", "The slab is bare and stoichiometric. A learned potential (PET-OMat) chose its cut.", "The remaining notes are on the crystal's structure and ground state.", "In our tests on oxides, the gap in r²SCAN with a U missed measured ones by 0.5 eV on average, and was about as often too wide as too narrow.", "r²SCAN+U+rVV10 can choose the wrong magnetic order, or give one to a crystal that really has none."], "caution": "Some of these results are doubtful; see the notes after them.", "values": {"mean_surface_energy_J_per_m2": null, "ionisation_energy_eV": null, "electron_affinity_eV": null}, "structure": {"cell": {"a": 6.863, "b": 7.685, "c": 9.737, "alpha": 79.44, "beta": 87.6, "gamma": 71.03}, "sites": [["N", "2i", 0.0417, 0.8069, 0.1898], ["H", "2i", 0.0631, -0.0206, 0.6969], ["H", "2i", 0.094, 0.1806, 0.4775], ["H", "2i", 0.114, 0.3525, 0.3026], ["H", "2i", 0.1375, 0.5759, 0.0937], ["H", "2i", 0.2422, 0.1934, 0.0178], ["H", "2i", 0.2464, 0.0865, 0.1718], ["H", "2i", 0.303, 0.7646, 0.868], ["H", "2i", 0.3974, 0.8112, 0.9999], ["H", "2i", 0.3595, 0.4049, 0.5873], ["H", "2i", 0.3726, 0.3854, 0.8407], ["H", "2i", 0.4158, 0.902, 0.4046], ["H", "2i", 0.3906, 0.6228, 0.3652], ["H", "2i", 0.4373, 0.176, 0.8134], ["H", "2i", 0.5082, 0.0548, 0.334], ["Co", "1a", 0, 0, 0], ["C", "2i", 0.0097, 0.5637, 0.4353], ["C", "2i", 0.0209, 0.1292, 0.6916], ["C", "2i", 0.0385, 0.2441, 0.5682], ["C", "2i", 0.0755, 0.4982, 0.3107], ["C", "2i", 0.0892, 0.6231, 0.1919], ["C", "2i", 0.3991, 0.6425, 0.6492], ["C", "2i", 0.4745, 0.4765, 0.5756], ["O", "2i", 0.1539, 0.1554, 0.0919], ["O", "2i", 0.2832, 0.8582, 0.9307], ["O", "2i", 0.3423, 0.6085, 0.7739], ["O", "2i", 0.3978, 0.8016, 0.5868], ["O", "2i", 0.3986, 0.2528, 0.8865], ["O", "2i", 0.4331, 0.9729, 0.3128]], "relaxed_in": "r²SCAN+U+rVV10 (U = 2.3 eV on Co)", "starting_structure": "a measured one from the Crystallography Open Database", "slab": {"atoms": 171, "thickness_A": 19.5, "surface_cell": {"a": 7.68, "b": 9.74, "gamma": 79.4}}}, "ground_state": {"method": "r²SCAN+U+rVV10", "program": "dft", "energy_above_hull_meV_per_atom": 94, "magnetic_order": "ferromagnetic", "kind_of_order_is_decided_in_this_method": false}, "notes_on_the_results": {"notes": ["As cut, the slab has an electric field inside, from a polar cut or from charge that passes between its sides, and it wasn't relaxed. Another termination of this face needn't have one. Such a field tilts a slab's levels, and makes its energy depend on its thickness. So its figures are unreliable, and none is given as a value.", "The remaining notes are on the crystal's structure and ground state.", "Its volume ends 7% smaller than in the measured structure from which it began. The calculation leaves out thermal and zero-point expansion.", "The lowest calculated mixture of competing phases rests on the fitted energy of Co, with which that metal's compounds are usually off by 0.1 eV for each of its atoms, and seldom by over 0.3. Alloys and other metal-rich compounds of Co are left out in r²SCAN+U+rVV10, and one of them might lower the mixture.", "The magnetic order is undecided, since the lowest states are too close to rank with confidence."], "on_the_method": {"known_error": "None applies, since it gives no value."}}, "run_times": {"this_property": ["The learned potential PET-OMat, first guess at the structure, which DFT may not use (57 atoms): 30 s on 4 vCPUs (Intel Xeon).", "The learned potential PET-OMat, screening and relaxations of candidate slabs, 6 runs: from 8 s (at most 96 atoms) to 17 min (at most 200 atoms, 12 faces) on 16 vCPUs, summing to 28 min.", "r²SCAN+U+rVV10 single point, 18 runs (spin-polarised): from 15 s (57 atoms, 24 k-points) to 16 min (171 atoms, 48 k-points, cell with vacuum) on 16 vCPUs, summing to 48 min.", "r²SCAN+U+rVV10 relaxation in a fixed cell, 9 runs (spin-polarised): from 55 s (57 atoms, 24 k-points, 8 steps) to 9.9 min (171 atoms, 6 k-points, cell with vacuum, 20 steps) on 16 vCPUs, summing to 30 min.", "r²SCAN+U+rVV10 single point with band energies, 4 runs (spin-polarised): from 13 s (57 atoms, 18 k-points, bands at 1 k-point) to 4.5 min (171 atoms, 6 k-points, bands at 17 k-points, cell with vacuum) on 16 vCPUs, summing to 11 min.", "HSE06 single point with band energies (57 atoms, 18 k-points, bands at 2 k-points, spin-polarised): 2.8 min on 16 vCPUs (Intel Xeon).", "HSE06 single point, 3 runs (114 atoms, 4 k-points, spin-polarised, cell with vacuum): 2.8 to 4.0 min each on 16 vCPUs (AMD EPYC), summing to 11 min.", "Together these used 35 vCPU-hours.", "These runs were for 5 cuts of its faces together."]}}